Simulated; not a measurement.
{"formula": "La2Th2S7", "space_group": "Imm2", "property": "effective masses", "method": {"name": "r²SCAN without spin–orbit coupling or phonons, as the bare bands' conductivity masses, averaged over each edge's carriers at 300 K", "program": "The DFT code and BoltzTraP2 26.3.1", "known_error": "We have no test on the bands of thorium, whose masses depend strongly on the functional."}, "notes": ["A carrier's mass is the harmonic mean over directions.", "The distance to the next band is the least at one k-point, among the states within 0.1 eV of the edge.", "In reality an actinide's 5f bands are much changed by spin–orbit coupling and by correlation, which are left out, so the figures for any edge that is made of them are only a rough guide.", "Coordinates of k are in the reciprocal axes of the conventional cell."], "values": {"electron_mass_mₑ": 0.61, "electron_masses_by_direction_mₑ": {"along b": 0.48, "along a": 0.58, "along c": 0.88}, "electron_density_of_states_mass_mₑ": 0.61, "effective_density_of_conduction_states_at_300_K_per_cm3": 1.2e+19, "conduction_bottom_at": "zone-boundary point k = (0, 1, 0)", "distance_to_the_next_conduction_band_eV": 1.01, "hole_mass_mₑ": 0.65, "hole_masses_by_direction_mₑ": {"along b": 0.36, "along a": 0.69, "along c": 2.6}, "hole_density_of_states_mass_mₑ": 0.85, "effective_density_of_valence_states_at_300_K_per_cm3": 2e+19, "valence_top_at": "Γ", "distance_to_the_next_valence_band_eV": 0.05}, "structure": {"cell": {"a": 4.135, "b": 14.468, "c": 8.814}, "sites": [["La", "2a", 0, 0, 0], ["La", "2b", 0, 0.5, 0.0387], ["Th", "4d", 0, 0.2409, 0.2544], ["S", "2a", 0, 0, 0.3179], ["S", "4d", 0, 0.1158, 0.7244], ["S", "4d", 0, 0.3121, 0.9453], ["S", "4d", 0, 0.3565, 0.5562]], "relaxed_in": "r²SCAN", "starting_structure": "a calculated one from the Alexandria database"}, "ground_state": {"method": "r²SCAN", "program": "dft", "energy_above_hull_meV_per_atom": 57, "magnetic_order": "none"}, "notes_on_the_results": {"notes": ["The remaining notes are on the crystal's structure and ground state.", "At its size, the gap in r²SCAN is typically 20 to 40% too narrow, by our tests, and can be under half the real one."]}, "run_times": {"this_property": ["r²SCAN single point with band energies (11 atoms, 40 k-points, bands at 48 k-points): 38 s on 4 vCPUs (Intel Xeon).", "r²SCAN single point with band energies, 5 runs (11 atoms, 40 k-points): from 11 s (bands at 260 k-points) to 34 s (bands at 320 k-points) on 16 vCPUs, summing to 1.9 min.", "BoltzTraP2, band interpolation and Boltzmann transport (11 atoms, 3 bands, 537 irreducible k-points): 21 s on 4 vCPUs (AMD EPYC).", "Together these used 34 vCPU-minutes."]}}